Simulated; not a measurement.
{"material": "ZrO2 with Y on 6.25% of the cation sites and Ta on 6.25% of the cation sites, as a (001) film at +2% biaxial strain", "wanted": "its permittivity, stiffness and piezoelectric constants", "series": ["Fluorite oxides with 2 Y on cation sites and 2 Ta on cation sites, in a cell of 32 formula units, as a (001) film at +2% strain: the host changes", "ZrO2 with 2 Y on cation sites and 2 Ta on cation sites, in a cell of 32 formula units, as a (001) film: the strain changes", "ZrO2 with 2 X on cation sites and 2 Ta on cation sites, in a cell of 32 formula units, as a (001) film at +2% strain: the element X changes"], "method": "Plane-wave PAW DFT in our DFT code, at 0 K, in a neutral periodic cell of 32 formula units, Zr28Y2Ta2O64, with a smooth cutoff centred at 570 eV (510 in HSE06). Structures were searched with the learned potential PET-MAD, and relaxed on the forces of r²SCAN+rVV10. The cations are in one fixed quasi-random arrangement. The search for the tetragonal phase leans against forms in which Hf and Zr lose their eighth bond, so such a form can lie lower. The film is a bulk cell with no surfaces, whose plane is held at this strain from the same composition's stress-free polar phase (positive is tensile). It can stretch and shear out of that plane. The other phases are clamped to that plane, each in the lowest of the orientations that fit it best. One that wasn't found may last in an orientation that fits less well. Values in r²SCAN, PBEsol and LDA are each relaxed again in that functional, on its own lattice. Gaps are between the last filled and the first empty level on four k-points that include Γ, after a search for lower electronic states, and HSE06's are on the r²SCAN+rVV10 structures. Optical permittivities and Born charges are by perturbation theory, on k-points that our DFT code refines. The ions' harmonic response, the stiffness and the Berry phases are by finite differences on the k-point (¼, ¼, ¼).", "definitions": "Permittivities are relative and at fixed strain, stiffnesses are at fixed field, and piezoelectric constants are the proper ones. All are those of one domain, with no part from moving walls, hopping defects or a change of phase. Axes 1, 2 and 3 are x, y and z, which lie along or near each cell's a, b and c. In the polar phase a is the long axis, and c points along the polarisation as counted from the fluorite structure. The tetragonal phase has a cell like the fluorite's, and its fourfold axis is that of its largest shift, which is usually a. d33f is along the normal of the film, with the plane across it clamped. A mean is a third of the trace. Stiffnesses are the slopes of the stress in the strained state, and C13 is that of σ3. The effective polar frequency is that at which one vibration with all the Born charges' strength would give the ions' part of the permittivity. The shifts are means along axis 3, for a field or a strain along it, and linearity is tested only there. Coordinations are Hoppe's effective ones.", "known_errors": ["Mean errors of r²SCAN+rVV10 against measurements at room temperature, with marks that were set beforehand: monoclinic and polar fluorites' static permittivity, 17% on 4 values (mark 25%); bulk yttria-stabilised zirconia's static permittivity, 21% on 4 values (mark 20%) and 44% on 1 change with doping, which misses; doped tetragonal and cubic films' static permittivity, 41% on 6 values (mark 25%), which misses; yttria-stabilised zirconia's optical permittivity, 9% on 1 value (mark 10%).", "For HfO2 and its alloys alone, the sizes were off by these amounts: static permittivity −31 to +145% (8 values).", "For ZrO2 and its alloys alone, the sizes were off by these amounts: static permittivity −11 to +27% (6 values); optical permittivity +9% (1 value).", "Laboratories differ by up to about half on these permittivities. Stiffnesses, piezoelectric constants, strained films and uncompensated vacancies weren't checked against measurements.", "Against denser k-meshes, in one or two doped cells, the semilocal permittivities, stiffnesses and e33 moved by 0.2% at most, and the shears' e by under 2%, but the one k-point splits tetragonal HfO2's two equal principal values by up to 6%.", "In 16 polar cells VASP, along our DFT code's patterns of shifts, differed on average by 2.9% in the ions' part of ε33, 3.7% in e33 and 0.6% in C33.", "In 3 doped hafnias, the standard deviation between two or three quasi-random arrangements was 0 to 2% in the monoclinic phase's mean static permittivity, 1 to 5% in the polar one's, 18 to 39% in the tetragonal one's and 7 to 43% in e33.", "In 5 doped zirconias, the standard deviation between two or three quasi-random arrangements was 0 to 1% in the monoclinic phase's mean static permittivity, 1 to 10% in the polar one's, 2 to 7% in the tetragonal one's and 3 to 32% in e33."], "doubts": ["Some of these results are doubtful; see the notes after them."], "phases": {"polar orthorhombic (Pca2₁)": {"mean_static_permittivity": {"r²SCAN+rVV10": 28.2, "r²SCAN": 30.0, "PBEsol": 29.7, "LDA": 27.2}, "static_permittivity_normal_to_the_film": {"r²SCAN+rVV10": 29.7, "r²SCAN": 32.1, "PBEsol": 30.2, "LDA": 27.4}, "static_permittivity_11_22_33": {"r²SCAN+rVV10": [22.6, 32.5, 29.7], "r²SCAN": [22.7, 35.2, 32.1], "PBEsol": [24.2, 34.7, 30.2], "LDA": [23.0, 31.0, 27.4]}, "mean_optical_permittivity": {"r²SCAN+rVV10": 5.03, "r²SCAN": 4.99, "PBEsol": 5.49, "LDA": 5.49}, "e33_C_per_m2": {"r²SCAN+rVV10": -2.4, "r²SCAN": -2.54, "PBEsol": -2.25, "LDA": -2.36}, "e31_C_per_m2": {"r²SCAN+rVV10": -3.33, "r²SCAN": -4.35, "PBEsol": -3.11, "LDA": -2.33}, "e32_C_per_m2": {"r²SCAN+rVV10": -2.32, "r²SCAN": -2.69, "PBEsol": -2.17, "LDA": -1.93}, "e15_C_per_m2": {"r²SCAN+rVV10": -0.59, "r²SCAN": -0.76, "PBEsol": -0.59, "LDA": -0.44}, "e24_C_per_m2": {"r²SCAN+rVV10": 0.56, "r²SCAN": 0.43, "PBEsol": 0.6, "LDA": 0.64}, "d33f_pm_per_V": {"r²SCAN+rVV10": -7.21, "r²SCAN": -8.21, "PBEsol": -6.96, "LDA": -7.17}, "C11_C22_C33_GPa": {"r²SCAN+rVV10": [226, 349, 335], "r²SCAN": [145, 332, 332], "PBEsol": [230, 339, 325], "LDA": [299, 364, 332]}, "C23_C13_C12_GPa": {"r²SCAN+rVV10": [102, 61, 63], "r²SCAN": [93, 31, 25], "PBEsol": [103, 67, 69], "LDA": [113, 92, 102]}, "C44_C55_C66_GPa": {"r²SCAN+rVV10": [80, 65, 97], "r²SCAN": [76, 46, 87], "PBEsol": [76, 62, 93], "LDA": [82, 77, 107]}, "gap_eV": {"r²SCAN+rVV10": 4.17, "r²SCAN": 4.21, "PBEsol": 3.66, "LDA": 3.64, "HSE06": 5.29}, "lattice_constants_A": {"r²SCAN+rVV10": [5.379, 5.17, 5.034], "r²SCAN": [5.396, 5.181, 5.053], "PBEsol": [5.366, 5.16, 5.019], "LDA": [5.32, 5.124, 4.972]}, "what_explains_them_in_r²SCAN+rVV10": {"angles_deg": [89.8, 90.0, 90.0], "volume_per_cation_site_A3": 35.0, "density_g_per_cm3": 6.106, "by_element": {"Y": {"coordination": 6.7, "bond_A": 2.282, "bader_charge_e": 2.26, "mean_born_charge_e": 4.02, "shift_against_O_pm_per_MV_per_cm": 1.04, "shift_against_O_pm_per_percent_of_strain": -2.04}, "Zr": {"coordination": 6.5, "bond_A": 2.155, "bader_charge_e": 2.69, "mean_born_charge_e": 5.37, "shift_against_O_pm_per_MV_per_cm": 1.05, "shift_against_O_pm_per_percent_of_strain": -1.59}, "Ta": {"coordination": 6.1, "bond_A": 2.039, "bader_charge_e": 3.03, "mean_born_charge_e": 6.26, "shift_against_O_pm_per_MV_per_cm": 0.99, "shift_against_O_pm_per_percent_of_strain": -1.57}, "O": {"coordination": 3.3, "bond_A": 2.151, "bader_charge_e": -1.34, "mean_born_charge_e": -2.67}}, "mean_stress_in_the_plane_GPa": 7.7, "anions'_mean_polar_shift_A": 0.258, "effective_polar_frequency_per_cm": 278, "ions'_part_of_the_permittivity_33": {"linear": 24.7, "between fields of ±1 MV/cm": 24.7}, "with_the_ions_clamped": {"e33_C_per_m2": 0.61, "C33_GPa": 407}, "ions'_part_of_e33_C_per_m2": {"linear": -3.01, "between strains of ±0.5%": -3.01}}}, "tetragonal (P4₂/nmc)": {"not_found": "It relaxed to a structure nearer to the monoclinic phase. It ended 0.08 Å rms from the pure monoclinic phase, with 0 atoms over 0.7 Å from its sites, and 9% of the way to the tetragonal phase."}, "monoclinic (P2₁/c)": {"orientation": "It has its long axis (when stress-free) in the film's plane and its twofold axis in the film's plane.", "mean_static_permittivity": {"r²SCAN+rVV10": 20.0, "r²SCAN": 20.5, "PBEsol": 20.8, "LDA": 19.6}, "static_permittivity_normal_to_the_film": {"r²SCAN+rVV10": 22.7, "r²SCAN": 23.3, "PBEsol": 23.8, "LDA": 22.3}, "static_permittivity's_principal_values": {"r²SCAN+rVV10": [16.6, 20.5, 22.8], "r²SCAN": [17.0, 21.0, 23.4], "PBEsol": [17.4, 21.3, 23.8], "LDA": [16.4, 20.0, 22.4]}, "mean_optical_permittivity": {"r²SCAN+rVV10": 4.84, "r²SCAN": 4.82, "PBEsol": 5.27, "LDA": 5.26}, "gap_eV": {"r²SCAN+rVV10": 4.03, "r²SCAN": 4.06, "PBEsol": 3.51, "LDA": 3.49, "HSE06": 5.11}, "lattice_constants_A": {"r²SCAN+rVV10": [5.379, 5.17, 5.16], "r²SCAN": [5.396, 5.181, 5.172], "PBEsol": [5.366, 5.16, 5.152], "LDA": [5.32, 5.124, 5.114]}, "what_explains_them_in_r²SCAN+rVV10": {"angles_deg": [90.3, 99.5, 90.0], "volume_per_cation_site_A3": 35.38, "density_g_per_cm3": 6.039, "by_element": {"Y": {"coordination": 6.7, "bond_A": 2.252, "bader_charge_e": 2.24, "mean_born_charge_e": 3.99, "shift_against_O_pm_per_MV_per_cm": 0.58}, "Zr": {"coordination": 6.6, "bond_A": 2.139, "bader_charge_e": 2.68, "mean_born_charge_e": 5.3, "shift_against_O_pm_per_MV_per_cm": 0.67}, "Ta": {"coordination": 6.5, "bond_A": 2.041, "bader_charge_e": 3.03, "mean_born_charge_e": 6.32, "shift_against_O_pm_per_MV_per_cm": 0.73}, "O": {"coordination": 3.4, "bond_A": 2.139, "bader_charge_e": -1.34, "mean_born_charge_e": -2.64}}, "mean_stress_in_the_plane_GPa": 0.0, "effective_polar_frequency_per_cm": 343, "ions'_part_of_the_permittivity_33": {"linear": 17.8, "between fields of ±1 MV/cm": 17.8}}}}, "changes": {"from": "ZrO2 with Y on 6.25% of the cation sites and Ta on 6.25% of the cation sites, as a (001) film at 0% biaxial strain", "the polar phase's static permittivity normal to the film": {"r²SCAN+rVV10": 2.6, "r²SCAN": 4.0, "PBEsol": 2.5, "LDA": 1.6, "methods_agree_on_the_sign": "yes"}, "the polar phase's e33, in C/m²": {"r²SCAN+rVV10": -0.71, "r²SCAN": -1.02, "PBEsol": -0.68, "LDA": -0.57, "methods_agree_on_the_sign": "yes"}, "the polar phase's d33 with its plane clamped, in pm/V": {"r²SCAN+rVV10": -2.57, "r²SCAN": -4.09, "PBEsol": -2.52, "LDA": -2.25, "methods_agree_on_the_sign": "yes"}}, "r²SCAN+rVV10_structure_of_the_polar_phase": {"cell_A": [[10.758, 0.0, 0.0], [0.0, 10.34, 0.0], [0.003, 0.039, 10.067]], "fractional_positions": {"Y": "0.9875 0.9929 0.9990; 0.4871 0.4970 0.5006", "Zr": "0.9841 0.9924 0.4989; 0.0147 0.7563 0.7486; 0.0121 0.7573 0.2501; 0.9864 0.4926 0.9991; 0.9866 0.4921 0.5002; 0.0162 0.2552 0.7461; 0.0177 0.2578 0.2500; 0.7650 0.9932 0.7517; 0.7641 0.9922 0.2502; 0.7371 0.7591 0.0039; 0.7331 0.7608 0.5034; 0.7660 0.4936 0.2487; 0.7328 0.2564 0.0014; 0.7359 0.2560 0.4984; 0.4849 0.9916 0.0000; 0.4861 0.9946 0.5031; 0.5126 0.7579 0.7492; 0.5148 0.7590 0.2497; 0.4862 0.4934 0.0000; 0.5121 0.2569 0.7514; 0.2636 0.9893 0.7504; 0.2617 0.9923 0.2473; 0.2343 0.7543 0.9981; 0.2336 0.7576 0.4976; 0.2643 0.4901 0.7507; 0.2660 0.4941 0.2505; 0.2331 0.2557 0.0011; 0.2380 0.2577 0.5008", "Ta": "0.7668 0.4926 0.7498; 0.5155 0.2582 0.2515", "O": "0.8589 0.8520 0.8705; 0.8870 0.8596 0.6243; 0.8603 0.8613 0.3767; 0.8785 0.8503 0.1289; 0.9288 0.5859 0.8164; 0.8134 0.5903 0.5833; 0.9292 0.5942 0.3266; 0.8177 0.5907 0.0731; 0.8511 0.3661 0.8722; 0.8896 0.3620 0.6270; 0.8602 0.3614 0.3759; 0.8908 0.3600 0.1236; 0.9243 0.0988 0.8135; 0.8157 0.0930 0.5695; 0.9303 0.0948 0.3228; 0.8108 0.0965 0.0777; 0.6120 0.8829 0.8760; 0.6374 0.9010 0.6250; 0.6110 0.8916 0.3756; 0.6362 0.8937 0.1245; 0.6861 0.6408 0.8222; 0.5711 0.6734 0.5771; 0.6793 0.6523 0.3292; 0.5702 0.6570 0.0734; 0.6105 0.3919 0.8732; 0.6505 0.3922 0.6311; 0.6094 0.3784 0.3686; 0.6375 0.3883 0.1265; 0.6751 0.1519 0.8314; 0.5669 0.1620 0.5739; 0.6764 0.1578 0.3200; 0.5608 0.1613 0.0829; 0.3622 0.8585 0.8762; 0.3887 0.8616 0.6267; 0.3605 0.8675 0.3759; 0.3903 0.8589 0.1248; 0.4328 0.5930 0.8226; 0.3114 0.5988 0.5794; 0.4252 0.6002 0.3142; 0.3175 0.5884 0.0689; 0.3611 0.3604 0.8798; 0.3824 0.3522 0.6298; 0.3633 0.3530 0.3694; 0.3970 0.3547 0.1297; 0.4306 0.0923 0.8240; 0.3184 0.0913 0.5717; 0.4365 0.1053 0.3204; 0.3172 0.0895 0.0713; 0.1181 0.8827 0.8687; 0.1373 0.8902 0.6219; 0.1079 0.8912 0.3730; 0.1427 0.8834 0.1275; 0.1765 0.6492 0.8262; 0.0632 0.6587 0.5711; 0.1791 0.6562 0.3237; 0.0643 0.6569 0.0722; 0.1080 0.3854 0.8752; 0.1381 0.3918 0.6242; 0.1128 0.3914 0.3756; 0.1422 0.3959 0.1242; 0.1795 0.1525 0.8256; 0.0687 0.1576 0.5716; 0.1834 0.1551 0.3249; 0.0733 0.1664 0.0801"}}, "notes_on_the_results": {"doubts": ["The polar phase's softest strain has a modulus of 61 GPa in r²SCAN+rVV10, 41 GPa in r²SCAN, 58 GPa in PBEsol and 73 GPa in LDA, so the constants d that involve it are uncertain."]}, "run_times": ["one phase's search with PET-MAD, and its r²SCAN+rVV10 relaxations in our DFT code, 6 runs (96 atoms): 158 to 360 s each on 8 vCPUs (AMD EPYC).", "one phase's r²SCAN+rVV10 relaxations in our DFT code as a clamped film, with starts and steps from PET-MAD, 3 runs (96 atoms): 162 to 478 s each on 8 vCPUs (AMD EPYC, Intel Xeon).", "r²SCAN+rVV10 relaxations and responses to fields and strains, for 2 phases, in our DFT code (96 atoms): 2,350 s on 16 vCPUs (AMD EPYC).", "the phases relaxed again in r²SCAN, in our DFT code, with steps from PET-MAD (96 atoms): 151 s on 8 vCPUs (Intel Xeon).", "r²SCAN relaxations and responses to fields and strains, for 2 phases, in our DFT code (96 atoms): 2,314 s on 16 vCPUs (Intel Xeon).", "the phases relaxed again in PBEsol, in our DFT code, with steps from PET-MAD (96 atoms): 92 s on 8 vCPUs (Intel Xeon).", "PBEsol relaxations and responses to fields and strains, for 2 phases, in our DFT code (96 atoms): 2,025 s on 16 vCPUs (Intel Xeon).", "the phases relaxed again in LDA, in our DFT code, with steps from PET-MAD (96 atoms): 121 s on 8 vCPUs (Intel Xeon).", "LDA relaxations and responses to fields and strains, for 2 phases, in our DFT code (96 atoms): 1,920 s on 16 vCPUs (Intel Xeon).", "HSE06 single points in our DFT code, with a search for lower electronic states (96 atoms): 1,398 s on 16 vCPUs (Intel Xeon)."]}